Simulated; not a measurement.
{"formula": "La5Sn", "space_group": "C2/m", "property": "optical response and colour of a metal", "method": {"name": "r²SCAN", "program": "dft", "known_error": "In our tests on 21 metals, its reflectance near 633 nm missed the measured one by 4 percentage points in the median, but by 19 to 28 in copper, TiN and AuAl₂, and in an earlier test by 38 in VN."}, "notes": ["The spectrum is that of independent particles, without local fields or spin–orbit coupling. The free electrons' damping isn't calculated, but taken as 0.1 eV. The transitions between bands are smeared by 0.1 eV, and their lifetimes, which would smooth peaks and dips, are left out.", "A reflectance is a flat surface's at normal incidence, and the colour is that of its mirror reflection in daylight. They and ε are means over polarisations. The film is free-standing and has that mean ε, and the sunlight is AM1.5G. The sphere is far smaller than the wavelength, and a value for a range is a mean over photon energy.", "r²SCAN misplaces the f levels of La, so the transitions from or to them are unreliable.", "The lowest plasmon is taken as the first energy at which ε₁ rises through zero with an ε₂ under 2, or under 5 if that zero is sharp. The strongest peak of energy loss can lie far higher. Over 8 eV ε₁ often grazes zero, so the plasmon can be many eV wide, and another zero could have counted. Its energy hasn't been tested against measurement."], "structure": {"cell": {"a": 11.623, "b": 4.947, "c": 7.395, "beta": 107.89}, "sites": [["La", "2a", 0, 0, 0], ["La", "4i", 0.3137, 0, 0.6458], ["La", "4i", 0.3546, 0, 0.1729], ["Sn", "2c", 0, 0, 0.5]], "relaxed_in": "r²SCAN", "starting_structure": "a calculated one from the Alexandria database"}, "values": {"unscreened_plasma_energy_of_free_electrons_eV": 3.47, "least_unscreened_plasma_energy_over_polarisations_eV": 3.06, "polarisation_of_plasmon_and_onset": "in the direction in which the crystal conducts best", "lowest_plasmon_eV": 9.95, "interband_onset_eV": null, "reflectance_percent": {"450 nm": 61, "550 nm": 66, "633 nm": 66, "650 nm": 66}, "permittivity_at_633_nm": {"ε1": -11, "ε2": 22}, "interband_ε2": {"0.5 eV": 100, "0.75 eV": 64, "1 eV": 51, "1.25 eV": 42, "1.5 eV": 32, "2 eV": 21, "3 eV": 11, "5 eV": 5.1}, "plasmonic_quality_−ε1/ε2_at_633_nm": 0.49, "colour_CIELAB": {"L*": 85, "a*": -1, "b*": 3, "C*": 4}, "sunlight_absorbed_by_an_opaque_piece_percent": 32, "daylight_through_a_10_nm_film_percent": 22, "width_of_hyperbolic_range_eV": 0.0, "absorption_of_a_small_sphere_in_water_um2_per_um3": {"400 to 700 nm": 16, "700 to 1350 nm": 3.8}, "mean_interband_ε2_from_800_to_2500_nm": 54}, "ground_state": {"method": "r²SCAN", "program": "dft", "energy_above_hull_meV_per_atom": 54, "magnetic_order": "none"}, "notes_on_the_results": {"notes": ["The free electrons' plasma energy is 3.47 eV (4.0 along b, 3.3 at 27° from c and 3.1 at 45° from a). The plasmon is given for light polarised in the direction in which the crystal conducts best. With the transitions between bands, the lowest plasmon lies at 9.95 eV, where that polarisation's ε₁ rises through zero and ε₂, with the free electrons' part, is 0.55.", "For light polarised in the direction in which the crystal conducts best, the ε₂ of the transitions between bands is already over 1 at 0.3 eV, the lowest energy that is looked at, so no onset is given. A clear window, in which it stays under 1 just above the plasmon, is looked for only where the plasmon lies under 5 eV.", "At 633 nm, depending on the polarisation, the reflectance runs from 62 to 69%, a contrast of 6 points by the unrounded values.", "The absorption of a small sphere of it in water has no strong, clear peak between 0.5 and 5 eV, but rises to 105 μm² per μm³ by 5 eV. The sphere's plasmon needs ε₁ near −3.5 and a small ε₂."]}, "run_times": {"this_property": ["r²SCAN single point with independent-particle optics (6 atoms, 288 k-points, 151 bands, k·p interpolation between the k-points): 3.1 min on 4 vCPUs (Intel Xeon)."]}}